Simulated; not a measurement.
{"title": "On GaF₃(01-12) with one added GaF₃ unit, one Ga atom takes 1 hfac in exchange for the surface's halide", "sort": "ligand exchange", "process": "A model of a step in thermal atomic layer etching. Materials and reagents are varied systematically, so this pair needn't be a known or workable etch.", "surface": "GaF₃(01-12) with one added GaF₃ unit. The reacting atom is the added Ga. It starts with 6 F as neighbours, of which 1 F is terminal.", "notation": "Each energy is that of its equation's right side less the left, so it's negative where energy is released. What isn't in square brackets is a gas. hfac is hexafluoroacetylacetonate.", "series": [{"series": "On fluorides and fluorinated surfaces, a metal atom takes 1 hfac in exchange for the surface's halide", "what_changes": "the surface", "here": "GaF₃(01-12) with one added GaF₃ unit"}, {"series": "On surfaces of GaF₃, a metal atom takes 1 hfac in exchange for the surface's halide", "what_changes": "the face or the site", "here": "GaF₃(01-12) with one added GaF₃ unit"}, {"series": "On GaF₃(01-12) with one added GaF₃ unit, one Ga atom takes 1 of an anionic ligand in exchange for the surface's halide", "what_changes": "the ligand", "here": "hfac"}, {"series": "On GaF₃(01-12) with one added GaF₃ unit, one Ga atom takes one hfac after another", "what_changes": "their number", "here": 1}], "method": {"slab": "The slab was cut from the crystal, at r²SCAN+rVV10's lattice, as a stoichiometric and nonpolar one whose ending the learned potential PET-MAD chose. Both its sides were relaxed in r²SCAN+rVV10 before its lowest atoms were held. One formula unit was then put on top, in the lowest place that the potential found, as a model of a rough surface. For this record DFT relaxed all but the 56 held atoms of the slab's 196 (Ga₄₉F₁₄₇), in a periodic cell of 14.21 by 14.21 Å at 86° (2.01 nm²) that is 32.5 Å high.", "dft": "Plane-wave PAW DFT in our DFT code, with a cutoff of 570 eV (around which the plane waves fade out), the Γ point alone, Gaussian smearing of 0.02 eV and a dipole correction. Each gas is one molecule in a box, at the same cutoff. Structures were converged on r²SCAN+rVV10's own forces, to 0.03 eV/Å unless a doubt says otherwise, by our optimiser, in which a learned potential only chooses the next point. Each energy is then a single point with a search for lower electronic states, magnetic ones included. The values in HSE06-D3(BJ), rev-vdW-DF2, RPBE and ωB97M-V are such single points on r²SCAN+rVV10's structures, and not those methods' own minima or saddles. RPBE has no dispersion term, so can put a state that dispersion binds, as it does a large adsorbed molecule, far too high.", "search": "Each changed surface was searched with the potential PET-MAD-S 1.6, learned from r²SCAN without spin, with D3(BJ) added, in 144 to 480 relaxations from random starts, short hot dynamics, ligands placed anew and hops of anions. Only forms in which every ligand is whole and bonded to the reacting atom, and no other metal atom has moved by over 1.6 Å, were counted. Those counts include a deeper search, from new starts and with more moves of anions, for the surface without its Ga atom and 3 F. The vacancy was also searched without the limit on moves, which gained 0.1 eV at most. Molecules' shapes and spins were searched with the learned potential OrbMol-v2. DFT relaxed the lowest one or few of each, and its own lowest is given. A lower form may exist.", "crystal": "The bulk crystal is GaF₃ in the space group R-3c, relaxed in r²SCAN+rVV10, with a 5×5×5 mesh of k-points."}, "known_errors": ["This sort missed our check against the temperatures at which chlorosilanes and TiCl₄ begin to etch fluoride powders, which tests only an order. Over 17 cases, the energy of an atom's whole removal from one flat face in r²SCAN+rVV10 put 28 of 38 like pairs (74%) in the measured order, where the mark was 75% and chance gives 50%. Those cases rest on seven slabs, and no other ligand or sort of surface was tested.", "A search with twice the effort and another seed led DFT to a form of one of the changed surfaces over 0.1 eV lower in 11 of 46 repeated cases (by up to 1.33 eV). Those repeats were made without any deeper search. On halides, slabs with 1.5 to 2.1 times the atoms changed 12 cases' energies by 0.076 eV on average (2.1% of their mean size), and by at most 0.22. VASP, on the same structures and where it found the same total moments, changed 26 cases' energies by 0.035 eV on average (1.3% of their mean size), and by at most 0.18. A finer k-mesh changed 24 cases' energies by 0.007 eV on average (0.2% of their mean size), and by at most 0.08.", "With two or more ligands on the atom, one search alone can miss a far lower form. ", "Molecules and crystals passed our check of the changes between like cases, against measured or tabulated enthalpies, which include the vibrations that these energies lack. r²SCAN+rVV10's mean errors, with their shares of the enthalpies' mean size, were 0.17 eV (5%) for 19 sublimations of halides, 0.10 eV (9%) for 13 gaseous dimers and adducts, 0.31 eV (33%) for 9 gas reactions that each exchange two to four F for Cl (half of it from InF₃ alone) and 0.33 eV (35%) for 4 reactions that form gaseous acetylacetonates. In the first two groups its values mostly lie above the enthalpies. On r²SCAN+rVV10's structures the four shares were 4, 8, 50 and 52% in HSE06-D3(BJ); 11, 10, 39 and 46% in rev-vdW-DF2; 43, 42, 41 and 53% in RPBE; 4, 5, 35 and 24% in ωB97M-V.", "Energies are electronic ones, extrapolated to no smearing, with no zero-point, thermal or entropy terms and no spin–orbit coupling. They hold for this slab and coverage, and the slab's size wasn't varied for this case.", "These are differences between minima. No barrier was calculated, nor any decomposition of the ligands, and each gas is the one written molecule, though some would condense or form larger ones."], "values": [{"quantity": "energy to take up the last ligand from its acid", "definition": "[the starting surface] + Hhfac → [the surface with 1 hfac on its Ga atom and 1 F fewer] + HF", "eV": {"r²SCAN+rVV10": -0.55, "HSE06-D3(BJ)": -0.49, "rev-vdW-DF2": -0.48, "RPBE": 0.12, "ωB97M-V": -0.58}, "agreement": "The 4 methods with dispersion agree on the sign, and span 0.10 eV, or 18% of r²SCAN+rVV10's value. RPBE, without dispersion, has the opposite sign to r²SCAN+rVV10."}, {"quantity": "energy for the atom to leave with its ligands", "definition": "[the surface with 1 hfac on its Ga atom and 1 F fewer] → [the surface without its Ga atom and 3 F] + GaF₂(hfac)", "eV": {"r²SCAN+rVV10": 2.69, "HSE06-D3(BJ)": 2.16, "rev-vdW-DF2": 1.95, "RPBE": 0.32, "ωB97M-V": 2.55}, "agreement": "The 4 methods with dispersion agree on the sign, and span 0.74 eV, or 28% of r²SCAN+rVV10's value. RPBE, without dispersion, has the same sign as r²SCAN+rVV10."}, {"quantity": "energy for the atom to leave as its plain halide", "definition": "[the starting surface] → [the surface without its Ga atom and 3 F] + GaF₃", "eV": {"r²SCAN+rVV10": 3.0, "HSE06-D3(BJ)": 2.49, "rev-vdW-DF2": 2.16, "RPBE": 0.95, "ωB97M-V": 2.8}, "agreement": "The 4 methods with dispersion agree on the sign, and span 0.84 eV, or 28% of r²SCAN+rVV10's value. RPBE, without dispersion, has the same sign as r²SCAN+rVV10."}, {"quantity": "energy of the whole removal from this site", "definition": "[the starting surface] + Hhfac → [the surface without its Ga atom and 3 F] + GaF₂(hfac) + HF", "eV": {"r²SCAN+rVV10": 2.14, "HSE06-D3(BJ)": 1.67, "rev-vdW-DF2": 1.47, "RPBE": 0.44, "ωB97M-V": 1.96}, "agreement": "The 4 methods with dispersion agree on the sign, and span 0.67 eV, or 31% of r²SCAN+rVV10's value. RPBE, without dispersion, has the same sign as r²SCAN+rVV10."}, {"quantity": "energy of the whole removal from the bulk crystal", "definition": "[one Ga atom's share of the bulk crystal] + Hhfac → GaF₂(hfac) + HF", "eV": {"r²SCAN+rVV10": 2.07, "HSE06-D3(BJ)": 1.71, "rev-vdW-DF2": 1.53, "RPBE": 0.64, "ωB97M-V": 1.92}, "agreement": "The 4 methods with dispersion agree on the sign, and span 0.54 eV, or 26% of r²SCAN+rVV10's value. RPBE, without dispersion, has the same sign as r²SCAN+rVV10."}], "states": {"about": "All of these are r²SCAN+rVV10's, unless a key names another method. An atom's number is its place in the cell, and a bonded neighbour is any atom within about 1.3 times the sum of the covalent radii. A slab's gap and edges are those of the whole thin slab at its k-points, surface states and underside included, so they aren't the material's own. Where a molecule has no bound empty level, its LUMO is a state of its box. The dipole is the whole cell's, and is positive where its positive end is on top. Numbers differ from state to state. Positions are those of the reacting atom, its ligands and their bonded neighbours, or of the atoms around a vacancy, with the vacuum along +z.", "each": [{"state": "the starting surface", "formula": "Ga₄₉F₁₄₇", "bonded_neighbours_Å": {"Ga193": "F195 1.72, F194 1.91, F196 1.93, F177 1.97, F184 1.98, F172 2.29"}, "bonds_that_tie_it_to_the_surface_Å": {"Ga193": [1.91, 1.93, 1.97, 1.98, 2.29]}, "bader_charges_e": {"Ga193": 2.18}, "gap_eV": {"r²SCAN+rVV10": 4.47, "HSE06-D3(BJ)": 6.02}, "band_edges_from_the_vacuum_eV": {"r²SCAN+rVV10": {"highest_filled": -10.18, "lowest_empty": -5.71}, "HSE06-D3(BJ)": {"highest_filled": -11.37, "lowest_empty": -5.35}}, "dipole_e_Å": 0.08, "positions_Å": "F172 0.56 9.53 14.96; F177 -1.67 8.30 16.71; F184 1.10 10.98 16.79; Ga193 -0.15 9.48 17.13; F194 -1.40 10.79 16.54; F195 -0.20 9.50 18.85; F196 1.08 8.05 16.71"}, {"state": "the surface with 1 hfac on its Ga atom and 1 F fewer", "formula": "Ga₄₉C₅HO₂F₁₅₂", "other_starts_relaxed_by_dft_lie_higher_by_eV": [0.0, 0.19, 0.46], "bonded_neighbours_Å": {"Ga193": "F195 1.72, F194 1.87, F184 2.00, O196 1.87, O208 1.95"}, "bonds_that_tie_it_to_the_surface_Å": {"Ga193": [1.87, 2.0]}, "ligands'_bonds_to_metal_atoms_Å": ["hfac: O196–Ga193 1.87, F200–Ga44 2.22, O208–Ga193 1.95"], "rise_from_its_starting_place_Å": 0.92, "bader_charges_e": {"Ga193": 2.13, "O196": -1.2, "O208": -1.19, "sum over the ligands": -0.62}, "gap_eV": {"r²SCAN+rVV10": 3.09, "HSE06-D3(BJ)": 3.99}, "band_edges_from_the_vacuum_eV": {"r²SCAN+rVV10": {"highest_filled": -8.29, "lowest_empty": -5.2}, "HSE06-D3(BJ)": {"highest_filled": -8.83, "lowest_empty": -4.84}}, "dipole_e_Å": 0.63, "positions_Å": "Ga44 1.21 7.74 14.77; F184 1.04 11.76 16.71; Ga193 -0.27 11.05 18.05; F194 -1.42 10.93 16.57; F195 -0.20 12.50 18.98; O196 0.92 9.60 18.18; C197 0.56 8.40 18.43; C198 1.71 7.41 18.22; F199 1.47 6.21 18.68; F200 1.91 7.28 16.82; F201 2.84 7.86 18.71; C202 -0.67 7.93 18.83; C203 -1.72 8.82 19.06; C204 -3.06 8.27 19.58; F205 -4.09 8.96 19.11; F206 -3.06 8.36 20.92; F207 -3.22 6.98 19.26; O208 -1.67 10.07 18.98; H209 -0.82 6.87 18.95"}, {"state": "Hhfac", "formula": "C₅H₂O₂F₆", "bonded_neighbours_Å": {"H1": "O14 1.01"}, "bader_charges_e": {"H1": 0.65, "O14": -1.16}}, {"state": "HF", "formula": "HF", "bonded_neighbours_Å": {"H1": "F2 0.92"}, "bader_charges_e": {"H1": 0.72, "F2": -0.72}}, {"state": "the surface without its Ga atom and 3 F", "formula": "Ga₄₈F₁₄₄", "other_starts_relaxed_by_dft_lie_higher_by_eV": [0.28, 0.46], "bonded_neighbours_Å": {"F172": "Ga44 1.84, Ga48 1.94", "F184": "Ga48 1.74", "F177": "Ga15 1.74", "Ga44": "F173 1.83, F96 1.84, F172 1.84, F171 1.85, F175 1.85", "Ga29": "F78 1.83, F135 1.84, F116 1.84, F77 1.85, F97 1.85"}, "gap_eV": {"r²SCAN+rVV10": 4.49, "HSE06-D3(BJ)": 6.03}, "dipole_e_Å": 0.01, "positions_Å": "Ga29 -2.14 11.32 14.68; Ga44 1.17 7.77 14.68; F172 1.01 9.45 15.44; F177 -2.69 8.33 16.70; F184 1.10 11.87 16.70"}, {"state": "GaF₂(hfac)", "formula": "GaC₅HO₂F₈", "bonded_neighbours_Å": {"Ga1": "F3 1.73, F2 1.73, O4 1.90, O16 1.90"}, "bader_charges_e": {"Ga1": 2.08, "F2": -0.72, "F3": -0.72, "O4": -1.2, "O16": -1.2}, "homo_lumo_gap_eV": {"r²SCAN+rVV10": 3.55, "HSE06-D3(BJ)": 4.41}, "positions_Å": "Ga1 7.55 7.58 7.73; F2 7.73 7.14 6.08; F3 6.10 7.23 8.61; O4 7.96 9.42 7.93; C5 8.98 9.84 8.56; C6 9.08 11.37 8.57; F7 9.18 11.82 7.31; F8 7.99 11.90 9.12; F9 10.15 11.80 9.25; C10 9.95 9.09 9.21; C11 9.91 7.70 9.24; C12 11.01 6.92 9.97; F13 10.47 6.18 10.94; F14 11.92 7.73 10.52; F15 11.63 6.11 9.12; O16 9.04 6.94 8.72; H17 10.76 9.59 9.71"}, {"state": "GaF₃", "formula": "GaF₃", "bonded_neighbours_Å": {"Ga1": "F4 1.72, F2 1.72, F3 1.72"}, "bader_charges_e": {"Ga1": 2.07, "F4": -0.69}}]}, "run_times": ["r²SCAN+rVV10 relaxation in our DFT code, with the learned potential PET-MAD choosing the steps, 11 runs (192 to 209 atoms): 109 to 401 s each on 16 vCPUs (AMD EPYC, Intel Xeon).", "r²SCAN+rVV10 single point in our DFT code, with a search for lower electronic states, 11 runs (192 to 209 atoms): 132 to 540 s each on 16 vCPUs (AMD EPYC, Intel Xeon).", "search for low forms with the learned potential PET-MAD and D3(BJ), 6 runs (192 to 209 atoms): 2,551 to 5,739 s each on 16 vCPUs (AMD EPYC, Intel Xeon).", "rev-vdW-DF2 single point in our DFT code, with a search for lower electronic states, 4 runs (192 to 209 atoms): 103 to 133 s each on 16 vCPUs (AMD EPYC, Intel Xeon).", "RPBE single point in our DFT code, with a search for lower electronic states, 4 runs (192 to 209 atoms): 83 to 164 s each on 16 vCPUs (AMD EPYC, Intel Xeon).", "HSE06-D3(BJ) single point in our DFT code, with a search for lower electronic states, 3 runs (192 to 196 atoms): 747 to 936 s each on 16 vCPUs (Intel Xeon).", "a run of our DFT code that needed more memory, 3 runs (192 to 196 atoms): 757 to 2,303 s each on 16 vCPUs (AMD EPYC, Intel Xeon).", "ωB97M-V single point in our DFT code, with a search for lower electronic states, 4 runs (192 to 209 atoms): 1,040 to 5,273 s each on 32 vCPUs (AMD EPYC, Intel Xeon).", "HSE06-D3(BJ) single point in our DFT code, with a search for lower electronic states (209 atoms): 736 s on 32 vCPUs (Intel Xeon).", "search for a molecule's low forms with the learned potential OrbMol-v2, 4 runs (2 to 17 atoms): 16 to 84 s each on 8 vCPUs (AMD EPYC).", "r²SCAN+rVV10 relaxation of a molecule in our DFT code, with the learned potential OrbMol-v2 choosing the steps, 4 runs (2 to 17 atoms): 12 to 53 s each on 16 vCPUs (AMD EPYC).", "r²SCAN+rVV10 single point of a molecule in our DFT code, with a search for lower electronic states, 2 runs (15 to 17 atoms): 29 to 43 s each on 16 vCPUs (AMD EPYC).", "rev-vdW-DF2 single point of a molecule in our DFT code, with a search for lower electronic states, 2 runs (15 to 17 atoms): 20 to 36 s each on 16 vCPUs (AMD EPYC).", "RPBE single point of a molecule in our DFT code, with a search for lower electronic states, 2 runs (15 to 17 atoms): 13 to 22 s each on 16 vCPUs (AMD EPYC).", "HSE06-D3(BJ) single point of a molecule in our DFT code, with a search for lower electronic states, 2 runs (15 to 17 atoms): 11 to 19 s each on one H200.", "ωB97M-V single point of a molecule in our DFT code, with a search for lower electronic states, 2 runs (15 to 17 atoms): 22 to 24 s each on one H200.", "r²SCAN+rVV10 single point of a molecule in our DFT code, with a search for lower electronic states, 2 runs (2 to 4 atoms): 29 to 32 s each on 8 vCPUs (AMD EPYC).", "rev-vdW-DF2 single point of a molecule in our DFT code, with a search for lower electronic states, 2 runs (2 to 4 atoms): 18 to 20 s each on 8 vCPUs (AMD EPYC).", "RPBE single point of a molecule in our DFT code, with a search for lower electronic states, 2 runs (2 to 4 atoms): 9 to 10 s each on 8 vCPUs (AMD EPYC).", "HSE06-D3(BJ) single point of a molecule in our DFT code, with a search for lower electronic states, 2 runs (2 to 4 atoms): 19 to 23 s each on 8 vCPUs (AMD EPYC).", "ωB97M-V single point of a molecule in our DFT code, with a search for lower electronic states, 2 runs (2 to 4 atoms): 61 to 66 s each on 8 vCPUs (AMD EPYC).", "r²SCAN+rVV10 single point of the bulk crystal in our DFT code, with a search for lower electronic states (8 atoms): 5 s on 16 vCPUs (AMD EPYC).", "rev-vdW-DF2 single point of the bulk crystal in our DFT code, with a search for lower electronic states (8 atoms): 5 s on 16 vCPUs (AMD EPYC).", "RPBE single point of the bulk crystal in our DFT code, with a search for lower electronic states (8 atoms): 4 s on 16 vCPUs (AMD EPYC).", "HSE06-D3(BJ) single point of the bulk crystal in our DFT code, with a search for lower electronic states (8 atoms): 56 s on 16 vCPUs (AMD EPYC).", "ωB97M-V single point of the bulk crystal in our DFT code, with a search for lower electronic states (8 atoms): 18 s on one H200."]}